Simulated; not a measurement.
{"formula": "HfSiP", "space_group": "P4/nmm", "property": "orbital make-up of the electronic states", "method": {"name": "r²SCAN, with Löwdin's projections of the states", "program": "our DFT code", "known_error": "In our tests on 61 crystals, our DFT code and VASP agreed within 0.05 eV on a centre and 1 point on a share nine times in ten, but another choice of orbitals often changes a share by 10 to 60% of itself, and typically moves a centre by 0.1 eV, or by 0.3 for an early metal's d and 0.7 for a metal's p."}, "notes": ["Our DFT code projects the states on free atoms' orbitals, made orthogonal by Löwdin's method, and our own script averages over energy, so counts and shares are approximate.", "A shell's centre is the mean energy of the middle 80% of its filled states, over all its element's atoms, and its marks are the means around their 10% and 90% points. Its count includes its share of the bonds, so a formally empty shell has one too.", "Energies are from the Fermi level, and states are counted down to −17 eV. A shell may have gaps between its marks, so its centre is a mean and needn't be a level. Weight in a distant band can pull a mark far out, and the centre too.", "Densities of states are of both spins, and are converged to about 5%, except beside narrow peaks and in dips. Those at the Fermi level are averaged over about 0.1 eV, so beside a steep edge they take in its tail.", "The rest of the states lies in shells that aren't named, such as most elements' outer s, or in no orbital, as between the atoms. Most metals' empty p shells aren't projected on, so their neighbours' counts and shares take in part of that weight.", "These states are calculated without spin–orbit coupling, which would split Hf 5d."], "values": {"filled_shells": {"Hf 5d": {"electrons_per_atom": 3.2, "centre_eV": null, "lower_mark_eV": null, "upper_mark_eV": -0.7}, "Si 3p": {"electrons_per_atom": 2.8, "centre_eV": null, "lower_mark_eV": null, "upper_mark_eV": -0.9}, "P 3p": {"electrons_per_atom": 3.6, "centre_eV": -2.79, "lower_mark_eV": -5.4, "upper_mark_eV": -0.9}}, "states_at_the_fermi_level_per_eV_per_atom": 0.29, "mean_states_per_eV_per_atom_in_ranges_from_the_fermi_level": {"−1.5 to 0 eV": 0.53, "−0.3 to 0 eV": 0.32, "0 to 0.3 eV": 0.26, "0 to 1.5 eV": 0.22}, "shares_at_the_fermi_level_percent": {"Hf 5d": 38, "P 3p": 32, "Si 3p": 22, "the rest": 8}, "states_at_the_fermi_level_per_eV_per_atom_of_its_element": {"Hf 5d": 0.33, "Si 3p": 0.19, "P 3p": 0.28}}, "structure": {"origin_choice": 2, "cell": {"a": 3.514, "c": 8.11}, "sites": [["Hf", "2c", 0.25, 0.25, 0.2738], ["Si", "2a", 0.75, 0.25, 0], ["P", "2c", 0.25, 0.25, 0.6153]], "relaxed_in": "r²SCAN", "starting_structure": "a calculated one from the Alexandria database"}, "ground_state": {"method": "r²SCAN", "program": "our DFT code", "energy_above_hull_meV_per_atom": 139, "magnetic_order": "none"}, "notes_on_the_results": {"notes": ["Part of Hf 5d lies far down, among the s bands, which pull its lower mark down to −8.7 eV, and can pull its centre too, which comes out at −2.90 eV, so neither is given as a value.", "Part of Si 3p lies far down, among the s bands, which pull its lower mark down to −9.1 eV, and can pull its centre too, which comes out at −3.70 eV, so neither is given as a value.", "Within 1.5 eV of the Fermi level the density of states, per eV and atom and averaged over about 0.1 eV, is highest (0.78) at the lower end of that range. Within 1.5 eV of the Fermi level it is lowest (0.12) at +1.45 eV."]}, "run_times": {"this_property": ["Our DFT code, r²SCAN single point with density of states (6 atoms, 500 k-points, 2,888-point k-mesh for the density of states): 31 s on 4 vCPUs (Intel Xeon)."]}}